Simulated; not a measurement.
{"formula": "C10H28N32O8", "space_group": "P-1", "property": "refractive index and optical absorption", "method": {"name": "r²SCAN+rVV10 by independent particles, moved to HSE06's gap, without excitons, local fields, phonons or spin–orbit coupling", "program": "dft", "known_error": "In our tests on three crystals of molecules or rare-gas atoms the refractive index was 6 to 9% too high, partly because their relaxed cells are denser than the measured ones."}, "notes": ["Local fields, which are strong in a molecule or a molecular ion, would lower the index most along its bonds, and can halve the birefringence, though they hardly changed a carbonate's.", "The onsets rest on HSE06's gap, which is too narrow in such crystals, and leave out excitons, which lower a real edge and so take back much of that error, or reverse it. In our two tests, that gap lay 0.3 and 0.4 eV above the measured edge of absorption.", "Coordinates of k are in the reciprocal axes of the conventional cell.", "The remaining notes are on the crystal's structure and ground state.", "In a crystal of molecules, the gap in r²SCAN+rVV10 was typically 35 to 45% narrower than by G₀W₀ in our tests."], "values": {"refractive_index_at_long_wavelengths": 1.78, "electronic_permittivity": 3.17, "refractive_index_at_589_nm": 1.83, "refractive_index_at_589_nm_by_polarisation": {"at 53° from b": 1.49, "at 33° from a": 1.95, "at 31° from c": 2.0}, "birefringence_at_long_wavelengths": 0.452, "birefringence_at_589_nm": 0.514, "abbe_number": 20, "onset_of_direct_absorption_at_1_per_μm_eV": 3.49, "onset_above_band_gap_eV": 0.04, "onset_of_direct_absorption_at_10_per_μm_eV": 4.28, "direct_absorption_at_589_nm_per_μm": 0, "efficiency_of_an_ideal_solar_cell_0.5_μm_thick_by_direct_absorption_percent": 0.8}, "structure": {"cell": {"a": 9.159, "b": 9.275, "c": 9.803, "alpha": 110.45, "beta": 95.86, "gamma": 116.54}, "sites": [["C", "2i", 0.0165, 0.4746, 0.0583], ["C", "2i", 0.1392, 0.3995, 0.203], ["C", "2i", 0.2319, 0.9402, 0.1398], ["C", "2i", 0.2977, 0.7515, 0.5335], ["C", "2i", 0.444, 0.9773, 0.0445], ["H", "2i", 0.0387, 0.9898, 0.1169], ["H", "2i", 0.0625, 0.6576, 0.6931], ["H", "2i", 0.0589, 0.9197, 0.2549], ["H", "2i", 0.1692, 0.1946, 0.6251], ["H", "2i", 0.2215, 0.3247, 0.3484], ["H", "2i", 0.2384, 0.0004, 0.8438], ["H", "2i", 0.2421, 0.3856, 0.9205], ["H", "2i", 0.3227, 0.1929, 0.9948], ["H", "2i", 0.338, 0.2043, 0.6777], ["H", "2i", 0.3341, 0.8377, 0.3485], ["H", "2i", 0.3558, 0.3859, 0.2351], ["H", "2i", 0.3476, 0.605, 0.0336], ["H", "2i", 0.3891, 0.4682, 0.7794], ["H", "2i", 0.4114, 0.6245, 0.7387], ["O", "2i", 0.0591, 0.2148, 0.4573], ["O", "2i", 0.1102, 0.8413, 0.4039], ["O", "2i", 0.2481, 0.2185, 0.7158], ["O", "2i", 0.463, 0.5969, 0.8119], ["N", "2i", 0.0044, 0.6116, 0.7676], ["N", "2i", 0.0697, 0.7928, 0.5042], ["N", "2i", 0.082, 0.5657, 0.8575], ["N", "2i", 0.0844, 0.9277, 0.1589], ["N", "2i", 0.157, 0.4587, 0.0937], ["N", "2i", 0.1591, 0.7471, 0.576], ["N", "2i", 0.2367, 0.0581, 0.9528], ["N", "2i", 0.2428, 0.3602, 0.2625], ["N", "2i", 0.2905, 0.4811, 0.0315], ["N", "2i", 0.3032, 0.9969, 0.0395], ["N", "2i", 0.3239, 0.8895, 0.2026], ["N", "2i", 0.3682, 0.7975, 0.4303], ["N", "2i", 0.3905, 0.7027, 0.5998], ["N", "2i", 0.4568, 0.9118, 0.1411], ["N", "2i", 0.4828, 0.278, 0.4628], ["N", "2i", 0.4948, 0.2219, 0.5645]], "relaxed_in": "r²SCAN+rVV10", "starting_structure": "a measured one from the Crystallography Open Database"}, "ground_state": {"method": "r²SCAN+rVV10", "program": "dft", "energy_above_hull_meV_per_atom": 296, "magnetic_order": "none"}, "notes_on_the_results": {"notes": ["Every transition is moved up by 0.90 eV, which makes the least direct gap 3.46 eV, as in HSE06. That is also its band gap, to within 0.02 eV.", "The transition across r²SCAN+rVV10's least direct gap, at the zone-boundary point k = (0, 0, 0.5), is weak: its Kane energy 2|p|²/m is 0.03 eV, as a mean over polarisations. The first transition at that point whose mean Kane energy is 1 eV or more lies 0.84 eV higher.", "Some polarisation reaches 1 per μm at 3.46 eV, and each has done so by 4.23 eV. But they don't all reach it at once until 4.41 eV.", "Up to 10 eV, the mean ε₂, smoothed by 0.1 eV, has 7 peaks, of which the lowest in energy and the most prominent are 4.8 at 4.4 eV, 3.4 at 4.8 eV, 3.2 at 6.4 eV and 2.1 at 7.0 eV."]}, "run_times": {"this_property": ["HSE06 single point with band energies (78 atoms, 18 k-points, bands at 6 k-points): 24 s on 32 vCPUs (AMD EPYC).", "r²SCAN+rVV10 single point with independent-particle optics (78 atoms, 3×3×3 k-mesh, 310 bands, k·p interpolation between the k-points): 49 s on 16 vCPUs (AMD EPYC).", "r²SCAN+rVV10 single point with independent-particle optics (78 atoms, 3×3×3 k-mesh, 1 k-point for the optics, 105 empty bands): 2.5 min on 16 vCPUs (Intel Xeon).", "Together these used 66 vCPU-minutes."]}}